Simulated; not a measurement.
{"formula": "Na2Ti3O7", "space_group": "P2_1/m", "property": "each d shell's own U and V, and the gap and moments with them", "method": {"name": "linear response for U and V, starting from the crystal as relaxed in r²SCAN", "program": "dft", "settings": {"element": "Ti"}, "run_in": "PBEsol+U+V", "as_run": ["The DFT code calculated U and V by linear response in PBEsol, without spin and with no atom moved, and repeated that until they were self-consistent."], "by_quantity": ["band gap: PBEsol with its own U and V"], "in_general": "U, the repulsion within a d shell, and V, that with the ligands' p shells, come from their occupations' response to shifted levels, self-consistently in PBEsol, on the ground state's structure and magnetic order. A U belongs to its functional and orbitals, here the 2+ ions'. Gaps missed measured ones by 0.7 eV on average. A 3d oxide's valence top can be falsely O p, as in LiCoO₂. The DFT code calculates the states, their responses and each U and V. Our own scripts take means, gaps and orbitals' shares from its outputs, and the middle of any V that it gives only as a range.", "caveats": ["U and V are calculated, but the orbitals on which they act were chosen here partly for giving gaps nearer to some measured ones, perhaps including this crystal's."]}, "notes": ["The DFT code calculated U and V by linear response in PBEsol, without spin and with no atom moved, and repeated that until they were self-consistent."], "structure": {"cell": {"a": 8.551, "b": 3.784, "c": 9.137, "beta": 101.72}, "sites": [["Na", "2e", -0.0015, 0.25, 0.1585], ["Na", "2e", 0.1811, 0.25, 0.5854], ["Ti", "2e", 0.5313, 0.25, 0.2802], ["Ti", "2e", 0.6473, 0.25, 0.985], ["Ti", "2e", 0.7496, 0.25, 0.6763], ["O", "2e", 0.3034, 0.25, 0.3171], ["O", "2e", 0.415, 0.25, 0.0436], ["O", "2e", 0.5153, 0.25, 0.7535], ["O", "2e", 0.6497, 0.25, 0.4626], ["O", "2e", 0.7189, 0.25, 0.1876], ["O", "2e", 0.8255, 0.25, 0.9087], ["O", "2e", 0.9445, 0.25, 0.6532]], "relaxed_in": "r²SCAN", "starting_structure": "a measured one from the Crystallography Open Database"}, "values": {"mean_U_by_linear_response_in_eV": 5.83, "mean_V_to_the_ligands_by_linear_response_in_eV": 1.2, "band_gap_by_PBEsol+U+V_in_eV": 4.56, "largest_moment_of_an_atom_by_PBEsol+U+V_in_μB": 0, "d_share_of_the_valence-band_top_by_PBEsol+U+V_in_%": 4}, "notes_on_the_results": {"notes": ["U: Ti1 5.95, Ti2 5.77 and Ti3 5.77 eV. V: Ti–O 1.56 eV at 1.72 Å and 0.84 eV at 2.25 Å, with 0.86 to 1.47 eV at lengths between.", "Raising the d levels of one Ti atom drives electrons out of its shell at 0.336 per eV with the potential held, and at 0.121 once the other electrons have responded, on average over the Ti atoms. U is roughly the difference of those two rates' reciprocals.", "Occupations of the natural d orbitals, out of 1: Ti1, 2.01 electrons, 0.28, 0.26, 0.17 × 2, 0.12 of each spin; Ti2, 2.03 electrons, 0.29, 0.26, 0.15 × 3 of each spin; Ti3, 2.07 electrons, 0.30, 0.24, 0.20, 0.18, 0.12 of each spin.", "Band gap: U and V give 4.56 eV, the same U alone gives 3.99 eV, and plain PBEsol gives 3.14 eV.", "Within 0.3 eV of the k-mesh's band edges, the valence band is 95% O p and 4% Ti d, and the conduction band 92% Ti d and 5% O p. Here d is counted on the 2+ ions' orbitals."]}, "run_times": {"this_calculation": ["PBEsol+U+V self-consistent Hubbard parameters by DFPT with ground states and bands (24 atoms, 8 k-points, 8-point q-mesh): 6.8 min on 16 vCPUs (AMD EPYC)."]}}